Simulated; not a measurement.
{"material": "amorphous Ge₃₃Te₄₉S₁₈", "nominal_atomic_percent": {"Ge": 33.0, "S": 18.0, "Te": 49.0}, "how_its_cells_were_made": "A learned potential (a NEP) cooled 6 melts of about 100 atoms (starting temperature 1200 K) at 0.7 K/ps, under 0.3 GPa, and another, PET-MAD, annealed them. VASP, in r²SCAN+rVV10 without spin, then relaxed each glass's atoms and volume at 0 K. The melts were cooled under a load, which was chosen to bring six trial glasses near their measured densities. So fast a quench leaves more disorder than a real glass has, and the composition may really crystallise or unmix.", "cell": "Number 5 of 6. One cell's values scatter about the glass's.", "atoms_in_the_cell": {"Ge": 33, "S": 18, "Te": 49}, "structure": {"method": "A learned potential's quench, last relaxed in r²SCAN+rVV10 by our DFT code.", "cubic_cell_side_angstrom": 14.723, "positions_angstrom": {"Ge": [[13.9, 1.54, 3.63], [4.61, 5.83, 9.14], [2.39, 13.22, 12.02], [0.97, 13.17, 9.13], [5.92, 7.46, 5.71], [4.24, 5.83, 3.15], [10.0, 3.61, 14.0], [7.55, 6.65, 9.06], [0.39, 10.16, 0.28], [1.36, 3.16, 8.89], [12.9, 12.41, 11.31], [6.87, 3.51, 2.33], [5.0, 12.79, 4.7], [9.85, 5.77, 6.47], [4.27, 3.49, 14.04], [9.19, 5.83, 14.56], [9.6, 9.24, 1.2], [8.0, 9.46, 12.83], [13.99, 3.48, 14.41], [5.26, 9.46, 10.07], [10.21, 12.57, 14.16], [13.25, 5.25, 8.05], [2.29, 1.4, 5.62], [2.7, 13.66, 5.18], [4.73, 12.9, 13.03], [6.31, 2.14, 13.39], [11.29, 2.47, 5.89], [3.56, 12.61, 1.53], [8.29, 14.47, 11.45], [5.68, 12.5, 8.03], [0.96, 3.31, 12.55], [13.36, 7.35, 0.07], [6.02, 0.82, 6.3]], "S": [[0.78, 5.1, 7.92], [1.3, 2.29, 3.8], [2.36, 14.56, 10.15], [6.63, 14.33, 4.53], [6.34, 6.05, 3.9], [6.19, 5.69, 7.43], [0.01, 2.55, 10.62], [6.2, 6.01, 10.72], [0.24, 8.62, 13.45], [7.55, 9.26, 0.41], [5.65, 11.22, 6.2], [2.73, 2.08, 13.14], [4.62, 14.44, 7.67], [4.62, 11.63, 9.79], [5.15, 11.63, 2.81], [4.37, 14.22, 0.25], [0.95, 1.45, 7.44], [12.7, 3.27, 4.38]], "Te": [[11.1, 10.45, 10.64], [3.31, 8.07, 8.94], [1.46, 13.19, 2.93], [11.42, 14.32, 12.63], [0.94, 11.26, 10.95], [7.56, 9.27, 8.89], [2.92, 10.67, 14.64], [10.38, 6.86, 1.93], [12.84, 9.96, 6.53], [9.45, 7.05, 12.35], [5.29, 9.17, 12.61], [3.86, 5.93, 13.25], [2.83, 5.68, 5.33], [8.09, 13.28, 8.79], [5.56, 0.4, 11.55], [1.4, 5.78, 11.97], [10.85, 11.18, 8.03], [8.36, 2.98, 12.07], [7.21, 1.11, 0.91], [13.72, 9.12, 2.23], [8.24, 1.22, 7.62], [14.38, 8.82, 8.49], [3.62, 7.77, 1.51], [1.7, 11.98, 6.9], [12.32, 6.28, 5.84], [10.02, 1.71, 1.11], [11.21, 10.12, 14.0], [12.12, 2.89, 8.36], [9.65, 5.16, 9.03], [13.22, 13.88, 9.09], [4.14, 3.3, 2.01], [6.71, 5.45, 0.41], [9.89, 10.73, 3.31], [10.15, 13.21, 1.99], [3.83, 3.4, 9.63], [8.72, 7.92, 5.71], [0.05, 5.31, 1.32], [12.12, 3.81, 12.59], [13.23, 1.32, 1.06], [13.75, 12.31, 14.29], [13.48, 14.1, 5.0], [0.81, 7.45, 4.18], [8.98, 3.53, 5.29], [2.87, 9.23, 3.74], [4.47, 2.87, 5.7], [10.83, 14.65, 5.68], [7.8, 12.5, 13.24], [12.7, 7.12, 9.81], [0.88, 14.28, 13.93]]}}, "density": {"method": "The volume that VASP's r²SCAN+rVV10 gave after the learned potential's quench.", "known_error": "It was about 4% under the measured density in 32 chalcogenide glasses and films.", "g_per_cm3": 4.8}, "thermal_conductivity": {"method": "Calculated by the harmonic theory of Allen and Feldman, in r²SCAN+rVV10 without spin, by our plane-wave PAW DFT code. That relaxed the cell's atoms again at its volume, to 0.003 eV/Å, and found its force constants by perturbation theory, at 300 eV and Γ. They were interpolated to 4×4×4 wavevectors. The long-ranged forces of the Born charges are left out in this cell, where the filled and empty levels at that k-point, which may be a defect's, lie within 0.5 eV, and the levels there are smeared by 0.05 eV. A mode's diffusivity sums its couplings to the others by the heat flux, and we gave that sum's delta function a Gaussian's standard deviation of 0.37 meV, which is four spacings of the lower half of the modes. The modes have Bose–Einstein statistics, and the structure is frozen at every temperature. Anharmonicity, the long free paths of sound waves, any electrons' heat and a film's interfaces are left out.", "known_error": "It usually reads low, and it failed its check on changes. For about 35 chalcogenide glasses and films at room temperature, it gave a median of about 0.75 of the measured value, and 0.6 to 1.15 for eight in ten. Most bulk selenides read about 0.7, as did Ge₂Sb₂Te₅, the best-measured film, while one laboratory's films and two Te-rich glasses mostly read high. It followed the changes among bulk Ge–Ga–Se glasses, but among like tellurides it did worse than assuming none. Other temperatures are unchecked, and many such glasses soften or crystallise below 600 K.", "at_300_k_w_per_m_k": 0.129, "along_x_y_and_z_at_300_k_w_per_m_k": [0.145, 0.124, 0.118], "by_temperature_w_per_m_k": {"100 K": 0.119, "150 K": 0.125, "200 K": 0.127, "250 K": 0.128, "300 K": 0.129, "400 K": 0.13, "500 K": 0.13, "600 K": 0.13}}, "run_times": ["r²SCAN+rVV10 relaxation, perturbation theory and Allen–Feldman sums in our DFT code (100 atoms): 871 s on 16 vCPUs (AMD EPYC)."]}